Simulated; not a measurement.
{"formula": "YCoSn3", "space_group": "Cmmm", "property": "magnetic ground state among collinear orders", "method": {"name": "r²SCAN", "program": "dft", "known_error": "On metals of V to Ni other than oxides and halides in our tests, it told rightly whether a magnet has a net moment or is an antiferromagnet in 82 of 96, made strong magnets' net moments 14% too large on average, and gave moments to 13 of 22 that have no magnetic order. Its competing phases and elements may have used any of our builds. Put on one zero, their energies agreed within 0.13 meV per atom in nine of ten, but about one magnetic run in fifty ended in another state."}, "notes": ["The moments are spins alone, and a site's is that within a sphere whose radius is about 0.4 of its atom's shortest bond.", "The values with spin–orbit coupling rest on a further run, with no atom moved and the spins started along c. All the others leave it out.", "r²SCAN puts the magnetic metals Cr, Fe and Co too low in energy beside many of their compounds, so one that has been made can seem unstable, most of all where that element is among its competing phases. r²SCAN puts grey tin, the reference for Sn, about 0.1 eV per atom too far below white tin, the metal (against the real difference in Mehl et al., arXiv:2010.07168). So a metal's formation energy can be about 0.1 eV too high for each Sn atom, as our fit to measured intermetallics also finds, with a wide scatter. That changes its energy above the hull only where elemental Sn is a competing phase.", "Plain r²SCAN's moments in the antiferromagnetic metals that we tested were about right where the measured ones are large, but 1 to 2 μB too high where those are about 2 μB or less. Plain r²SCAN also gives moments, small or large, to many metals that have no magnetic order."], "caution": "Some of these results are doubtful; see the notes after them.", "structure": {"cell": {"a": 4.441, "b": 23.696, "c": 4.384}, "sites": [["Y", "4i", 0, 0.1682, 0], ["Co", "4j", 0, 0.389, 0.5], ["Sn", "4i", 0, 0.4393, 0], ["Sn", "4j", 0, 0.0613, 0.5], ["Sn", "4j", 0, 0.2873, 0.5]], "relaxed_in": "r²SCAN", "starting_structure": "a calculated one from the Alexandria database"}, "values": {"magnetic_order": "antiferromagnetic", "kind_of_order_is_decided_in_this_method": false, "net_moment_μB_per_formula_unit": 0.0, "site_moments_μB": {"Co": [0.45, -0.45]}, "with_spin_orbit": {"sizes_of_spin_moments_μB": {"Co": 0.27}}, "without_it_on_the_same_k_points": {"sizes_of_spin_moments_μB": {"Co": 0.28}}, "list_of_orders": [{"order": "the ground state's order (spins opposed in all of the Co–Co pairs at 4.38 Å, none at 4.44 Å, none at 5.26 Å and all at 6.95 Å)", "energy_meV_per_magnetic_atom": -5.1}, {"order": "spins opposed in all of the Co–Co pairs at 4.38 Å, none at 4.44 Å, all at 5.26 Å and none at 6.95 Å (0.3 μB on Co)", "energy_meV_per_magnetic_atom": -3.2}, {"order": "no moments", "energy_meV_per_magnetic_atom": -3.1}, {"order": "parallel spins", "energy_meV_per_magnetic_atom": 0}]}, "ground_state": {"method": "r²SCAN", "program": "dft", "energy_above_hull_meV_per_atom": 61}, "notes_on_the_results": {"notes": ["By their coarse meshes of k-points, the list's energies can be several meV off.", "The magnetic order is undecided, since the lowest states are too close to rank with confidence. One of them has a net moment of 0.5 μB per formula unit, and the values are for another. Spins are opposed in all of the Co–Co pairs at 4.38 Å and in none at 4.44 Å. DFT often gives a metal weak moments that the real one lacks, so this one's may not be real.", "This is the lowest state found from 13 collinear starts. The list's distances and energies, per Co, are from rougher runs with fewer k-points, on the structure relaxed from parallel spins. With the full k-points, and relaxed only where that promised a gain, this state lies 0.9 meV per Co below parallel spins. Relaxing this order promised next to no gain, so its structure is the one to which the parallel start relaxed. The list leaves out further states, from +0.7 up."]}}